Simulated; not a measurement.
{"formula": "Sc2TiCo5Si2", "space_group": "P4/mbm", "property": "orbital make-up of the electronic states", "method": {"name": "r²SCAN, with Löwdin's projections of the states", "program": "our DFT code", "known_error": "In our tests on 61 crystals, our DFT code and VASP agreed within 0.05 eV on a centre and 1 point on a share nine times in ten, but another choice of orbitals often changes a share by 10 to 60% of itself, and typically moves a centre by 0.1 eV, or by 0.3 for an early metal's d and 0.7 for a metal's p."}, "notes": ["Our DFT code projects the states on free atoms' orbitals, made orthogonal by Löwdin's method, and our own script averages over energy, so counts and shares are approximate.", "A shell's centre is the mean energy of the middle 80% of its filled states, over all its element's atoms, and its marks are the means around their 10% and 90% points. Its count includes its share of the bonds, so a formally empty shell has one too.", "Energies are from the Fermi level, and states are counted down to −12 eV, or −17 for Sc 3d, Ti 3d and Si 3p. A shell may have gaps between its marks, so its centre is a mean and needn't be a level. Weight in a distant band can pull a mark far out, and the centre too.", "Densities of states are of both spins, and are converged to about 5%, except beside narrow peaks and in dips. Those at the Fermi level are averaged over about 0.1 eV, so beside a steep edge they take in its tail.", "The rest of the states lies in shells that aren't named, such as most elements' outer s, or in no orbital, as between the atoms. Most metals' empty p shells aren't projected on, so their neighbours' counts and shares take in part of that weight.", "The d shell of Sc is wide enough to take in part of the neighbours' states, so its weight in the filled states and at the Fermi level can be too high.", "The remaining notes are on the crystal's structure and ground state.", "r²SCAN puts the magnetic metals Cr, Fe and Co too low in energy beside many of their compounds, so one that has been made can seem unstable, most of all where that element is among its competing phases.", "r²SCAN can give a metal moments that are too large, or that the real one lacks, and can choose the wrong order."], "values": {"filled_shells": {"Sc 3d": {"electrons_per_atom": 1.9, "centre_eV": -2.17, "lower_mark_eV": -5.5, "upper_mark_eV": -0.7}, "Ti 3d": {"electrons_per_atom": 2.9, "centre_eV": -1.97, "lower_mark_eV": -3.5, "upper_mark_eV": -0.7}, "Co 3d": {"electrons_per_atom": 7.9, "centre_eV": -2.09, "lower_mark_eV": -3.8, "upper_mark_eV": -0.8}, "Si 3p": {"electrons_per_atom": 3.1, "centre_eV": -4.23, "lower_mark_eV": -6.5, "upper_mark_eV": -1.3}}, "states_at_the_fermi_level_per_eV_per_atom": 0.21, "mean_states_per_eV_per_atom_in_ranges_from_the_fermi_level": {"−1.5 to 0 eV": 1.07, "−0.3 to 0 eV": 0.32, "0 to 0.3 eV": 0.26, "0 to 1.5 eV": 0.62}, "shares_at_the_fermi_level_percent": {"Co 3d": 36, "Sc 3d": 16, "Si 3p": 13, "Ti 3d": 13, "the rest": 20}, "states_at_the_fermi_level_per_eV_per_atom_of_its_element": {"Sc 3d": 0.17, "Ti 3d": 0.28, "Co 3d": 0.15, "Si 3p": 0.14}}, "structure": {"cell": {"a": 9.293, "c": 3.101}, "sites": [["Sc", "4g", 0.1737, 0.6737, 0], ["Ti", "2a", 0, 0, 0], ["Co", "2c", 0, 0.5, 0.5], ["Co", "8j", 0.0636, 0.2082, 0.5], ["Si", "4g", 0.3746, 0.8746, 0]], "relaxed_in": "r²SCAN", "starting_structure": "a calculated one from the Alexandria database"}, "ground_state": {"method": "r²SCAN", "program": "our DFT code", "energy_above_hull_meV_per_atom": 98, "magnetic_order": "ferromagnetic"}, "notes_on_the_results": {"notes": ["Within 1.5 eV of the Fermi level the density of states, per eV and atom and averaged over about 0.1 eV, is highest (1.93) at −1.35 eV. Within 1.5 eV of the Fermi level it is lowest (0.19) at +0.05 eV."]}, "run_times": {"this_property": ["Our DFT code, r²SCAN single point with density of states (20 atoms, 176 k-points, 1,029-point k-mesh for the density of states, spin-polarised): 2.6 min on 16 vCPUs (Intel Xeon)."]}}